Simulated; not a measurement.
{"formula": "Mg3Al2N4", "space_group": "C2/c", "property": "orbital make-up of the electronic states", "method": {"name": "r²SCAN, with Löwdin's projections of the states", "program": "our DFT code", "known_error": "In our tests on 61 crystals, our DFT code and VASP agreed within 0.05 eV on a centre and 1 point on a share nine times in ten, but another choice of orbitals often changes a share by 10 to 60% of itself, and typically moves a centre by 0.1 eV, or by 0.3 for an early metal's d and 0.7 for a metal's p."}, "notes": ["Our DFT code projects the states on free atoms' orbitals, made orthogonal by Löwdin's method, and our own script averages over energy, so counts and shares are approximate.", "A shell's centre is the mean energy of the middle 80% of its filled states, over all its element's atoms, and its marks are the means around their 10% and 90% points. Its count includes its share of the bonds, so a formally empty shell has one too.", "What a shell has below the lowest energy that is counted, as in the 2s bands of N, O and F, is left out, so its count can be short.", "Energies are from the valence-band top, and states are counted down to −12 eV. A shell may have gaps between its marks, so its centre is a mean and needn't be a level. Weight in a distant band can pull a mark far out, and the centre too.", "The shares of the highest filled and the lowest empty state are means over any states that are degenerate with them. Those within 0.3 eV can differ, since a flatter band nearby can outweigh that state.", "The remaining notes are on the crystal's structure and ground state.", "The gap in r²SCAN is typically 20 to 30% too narrow, by our tests."], "caution": "Some of these results are doubtful; see the notes after them.", "structure": {"cell": {"a": 9.879, "b": 7.23, "c": 5.436, "beta": 90.19}, "sites": [["Mg", "4e", 0, 0.0986, 0.25], ["Mg", "8f", 0.1121, 0.3748, 0.0308], ["Al", "8f", 0.19, 0.1241, 0.6067], ["N", "8f", 0.1195, 0.3364, 0.4348], ["N", "8f", 0.1419, 0.0909, 0.9338]], "relaxed_in": "r²SCAN", "starting_structure": "a calculated one from the Alexandria database"}, "values": {"filled_shells": {"Al 3p": {"electrons_per_atom": 0.9, "centre_eV": -3.35, "lower_mark_eV": -4.9, "upper_mark_eV": -1.4}, "N 2p": {"electrons_per_atom": 4.8, "centre_eV": -2.18, "lower_mark_eV": -4.7, "upper_mark_eV": -0.5}}, "shares_within_0.3_eV_of_the_valence_band_top_percent": {"N 2p": 95, "Al 3p": 1, "the rest": 4}, "shares_within_0.3_eV_of_the_conduction_band_bottom_percent": {"N 2p": 6, "Al 3p": 1, "the rest": 93}, "shares_of_the_highest_filled_state_percent": {"N 2p": 95, "Al 3p": 1, "the rest": 3}, "shares_of_the_lowest_empty_state_percent": {"N 2p": 2, "the rest": 98}}, "ground_state": {"method": "r²SCAN", "program": "our DFT code", "energy_above_hull_meV_per_atom": 97, "magnetic_order": "none"}, "notes_on_the_results": {"notes": ["The rest of the states lies in shells that aren't named, such as most elements' outer s, or in no orbital, as between the atoms. At the conduction-band bottom it is so large that the named shells are a poor description. Most metals' empty p shells aren't projected on, so their neighbours' counts and shares take in part of that weight."]}, "run_times": {"this_property": ["Our DFT code, r²SCAN single point with density of states (18 atoms, 5×5×5 k-mesh, 10×10×10 k-mesh for the density of states): 22 s on 16 vCPUs (AMD EPYC)."]}}